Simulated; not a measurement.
{"formula": "Ba2PrRuO6", "space_group": "C2/m", "property": "Bader charges", "method": {"name": "r²SCAN, with Bader's analysis of the density", "program": "our DFT code", "known_error": "In our tests on ten compounds of lanthanides with 4f in the core, our DFT code's charge on the lanthanide was 0.03 to 0.08 e higher than VASP's, and no other element's differed by more."}, "notes": ["A Bader charge is not an oxidation state: in a salt it's usually smaller, and in an alloy it also counts how the atoms share the space.", "Our own script averages the atoms' charges, and gives any maximum of the density on a bond between two like atoms of a non-metal or metalloid to those atoms.", "The remaining notes are on the crystal's structure and ground state.", "Pr is calculated as trivalent, with its 4f electrons held in the core, so their moment and levels are left out. Its PAW file is pslibrary's, regenerated with an added f projector that was set by agreement with VASP.", "Pr's filled 4f level can really lie above the anions' bands, and narrow the gap greatly.", "r²SCAN can choose the wrong magnetic order, or give one to a crystal that really has none."], "caution": "The crystal's structure or ground state is in some doubt; see the notes after the results.", "structure": {"cell": {"a": 10.431, "b": 6.018, "c": 6.075, "beta": 125.27}, "sites": [["Ba", "4i", 0.2482, 0, 0.7453], ["Pr", "2a", 0, 0, 0], ["Ru", "2d", 0, 0.5, 0.5], ["O", "4i", 0.2731, 0, 0.2229], ["O", "8j", 0.0266, 0.2706, 0.3007]], "relaxed_in": "r²SCAN", "starting_structure": "a calculated one from the Materials Project"}, "values": {"mean_charges_e": {"Ba": 1.58, "Pr": 2.15, "Ru": 2.15, "O": -1.24}, "mean_basin_volumes_Å3": {"Ba": 23.4, "Pr": 16.3, "Ru": 9.7, "O": 13.8}}, "ground_state": {"method": "r²SCAN", "program": "our DFT code", "energy_above_hull_meV_per_atom": 0, "magnetic_order_without_4f_moments": "antiferromagnetic"}, "notes_on_the_results": {"notes": ["The remaining notes are on the crystal's structure and ground state.", "Without a U, the gap in r²SCAN of a compound with moments on an open d shell can be several times too narrow.", "The ground state leaves out spin–orbit coupling, which is strong on Ru, and can change or remove the moments, and with them the order and any gap."]}, "run_times": {"this_property": ["Our DFT code, r²SCAN single point with Bader charges (20 atoms, 108 k-points, spin-polarised): 32 s on 16 vCPUs (AMD EPYC)."]}}